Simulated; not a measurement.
{"formula": "Cu2GeTe3", "space_group": "Imm2", "property": "Seebeck coefficient against doping and temperature", "of": {"carriers": "holes"}, "method": {"name": "Boltzmann equation at a constant relaxation time, on HSE06's bands with spin–orbit coupling, as our own script fitted them to its levels and r²SCAN's", "program": "The DFT code and BoltzTraP2 26.3.1", "known_error": "In our tests on five undoped semimetals at 300 K, it had the wrong sign in two, and missed the measured coefficients by 8 to 79 μV/K, while it gave another, Fe₂VAl, a false gap of about 1 eV. Our only test on a doped crystal whose bands overlap by over 0.1 eV in r²SCAN was Cu₃SbSe₄, which is really a semiconductor, and there it missed measured coefficients by up to 370 μV/K."}, "notes": ["BoltzTraP2 interpolated the bands from 721 k-points that symmetry leaves distinct, and misses further points near the edges by about 5 meV.", "Each mass is that of one parabolic band with as many holes and the same conductivity or Seebeck coefficient. Those are of the holes alone, and count the undoped crystal's own among them.", "The values without an axis are for grains of all orientations side by side.", "While one sign of carrier conducts, the coefficient depends on how the relaxation time changes with energy, and not on its length. The second set of values has scattering in proportion to the density of states, which in doped crystals missed measurements by more, nearly always falling short, and sometimes had the wrong sign. Among undoped semimetals it had the measured sign in CoSi, NbP, NbAs and TaAs, but on r²SCAN's bands not in Fe₂VAl.", "Doping only moves the Fermi level in the static crystal's bands, which is crude at 10²¹ per cm³. Phonon drag and polarons are left out, and whether the crystal can be so doped or so heated isn't calculated.", "The remaining notes are on the crystal's structure and ground state.", "r²SCAN+rVV10 puts Cu's and Ag's filled d levels too high, so such a compound's gap is typically 0.6 to 1.1 eV too narrow, and can close."], "caution": "Some of these results are doubtful; see the notes after them.", "values": {"seebeck_coefficient_microvolt_per_K": null}, "structure": {"cell": {"a": 4.27, "b": 12.586, "c": 5.89}, "sites": [["Cu", "4d", 0, 0.3325, 0], ["Ge", "2a", 0, 0, 0.0246], ["Te", "2b", 0, 0.5, 0.2435], ["Te", "4d", 0, 0.173, 0.2672]], "relaxed_in": "r²SCAN+rVV10", "starting_structure": "a calculated one from the Materials Project"}, "ground_state": {"method": "r²SCAN+rVV10", "program": "dft", "energy_above_hull_meV_per_atom": 15, "magnetic_order": "none"}, "notes_on_the_results": {"notes": ["The fit to HSE06's levels misses by more than our check allows. So the figures are only a guide, and aren't counted as this crystal's values.", "The bands are r²SCAN's, corrected by a fit to HSE06's own levels at 65 k-points. Near the edges the fit misses a point that is left out of it by about 32 meV, on average.", "The bands have an overlap of 0.41 eV, against an overlap of 0.52 eV in r²SCAN with spin–orbit coupling. A narrow gap or an overlap can change much with the method, and these results with it. HSE06 was made self-consistent on a thin k-mesh, which can widen a narrow gap by about 0.05 eV.", "Within 0.3 eV of their top, the valence bands have maxima at a point near k = (0, 0.19, 0.02) (2 valleys, with one spin) and at Γ (one valley, with one spin, 0.08 eV lower). Here k is in the reciprocal axes of the conventional cell. Near the valence band's top the fit misses one of HSE06's own levels by 49 meV, so a valley there may be only the fit's, and the holes' masses and coefficients may be well off. Near the conduction band's bottom the fit misses one of HSE06's own levels by 36 meV. Valleys with a barrier of under 15 meV between them count as one. Where the coupling parts the spins, a valley that is named for a point may lie beside it.", "If the real crystal has a gap, even HSE06 may leave it too narrow or closed, since the structure was relaxed without one, which can move the bonds that set it.", "The undoped crystal's own electrons and holes change the coefficient by 10 μV/K or more up to 10²⁰ per cm³ at 300 K, up to 10²⁰ at 600 K and up to 10²¹ at 900 K, and the second set's often at heavier doping and lower temperature too. Those values, of which some even have their sign reversed, hang on the overlap, and on giving electrons and holes the same relaxation time.", "The undoped values hang on the overlap, and the coefficient above all on the assumption that electrons and holes have the same relaxation time.", "The highest power factor is sought among the dopings of 10¹⁷ to 10²¹ per cm³ that give the coefficient the carriers' own sign, and leave the Fermi level within 0.5 eV of the overlap. At 300, 600 and 900 K it is still rising at one of those limits. At 300, 600 and 900 K its coefficient is under 100 μV/K in size, so the carriers' own conduction of heat would leave a poor thermoelectric."]}, "run_times": {"this_property": ["r²SCAN single point, 2 runs (6 atoms): 5 s (64 k-points) and 21 s (560 k-points) on 4 vCPUs (Intel Xeon).", "r²SCAN single point with band energies, 2 runs (6 atoms, 320 k-points): 12 s (bands at 233 k-points) and 36 s (bands at 713 k-points) on 16 vCPUs (Intel Xeon).", "r²SCAN single point with band energies, 2 runs (6 atoms, 320 k-points): 24 s (bands at 22 k-points) and 30 s (bands at 19 k-points) on 4 vCPUs (Intel Xeon).", "r²SCAN+SOC single point with band energies, 12 runs (6 atoms, 320 k-points): from 33 s (bands at 12 k-points) to 2.1 min (bands at 77 k-points) on 16 vCPUs, summing to 15 min.", "Gaussian-process model of a hybrid's correction to the bands, 5 runs: 3 to 4 s each on 4 vCPUs (Intel Xeon), summing to 17 s.", "HSE06+SOC single point with band energies, 4 runs (6 atoms, 32 k-points, light settings): from 5.3 min (bands at 18 k-points) to 8.3 min (bands at 12 k-points) on 16 vCPUs (AMD EPYC), summing to 29 min.", "BoltzTraP2, band interpolation and Boltzmann transport (6 atoms, 8 bands, 721 irreducible k-points): 23 s on 4 vCPUs (Intel Xeon).", "BoltzTraP2, band interpolation and search for valleys (6 atoms, 8 bands, 721 irreducible k-points): 20 s on 4 vCPUs (Intel Xeon).", "Together these used 12 vCPU-hours."]}}